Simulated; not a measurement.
{"formula": "Ge2AsTe3", "space_group": "Immm", "property": "optical response and colour of a metal", "method": {"name": "r²SCAN+rVV10", "program": "dft", "known_error": "In our tests on 21 metals, its reflectance near 633 nm missed the measured one by 4 percentage points in the median, but by 19 to 28 in copper, TiN and AuAl₂, and in an earlier test by 38 in VN."}, "notes": ["The spectrum is that of independent particles, without local fields or spin–orbit coupling. The free electrons' damping isn't calculated, but taken as 0.1 eV. The transitions between bands are smeared by 0.1 eV, and their lifetimes, which would smooth peaks and dips, are left out.", "A reflectance is a flat surface's at normal incidence, and the colour is that of its mirror reflection in daylight. They and ε are means over polarisations. The film is free-standing and has that mean ε, and the sunlight is AM1.5G. The sphere is far smaller than the wavelength, and a value for a range is a mean over photon energy.", "The lowest plasmon is taken as the first energy at which ε₁ rises through zero with an ε₂ under 2, or under 5 if that zero is sharp. The strongest peak of energy loss can lie far higher."], "values": {"unscreened_plasma_energy_of_free_electrons_eV": 6.3, "least_unscreened_plasma_energy_over_polarisations_eV": 5.91, "polarisation_of_plasmon_and_onset": "along a", "lowest_plasmon_eV": 5.9, "interband_onset_eV": null, "reflectance_percent": {"450 nm": 85, "550 nm": 84, "633 nm": 84, "650 nm": 83}, "permittivity_at_633_nm": {"ε1": -38, "ε2": 28}, "interband_ε2": {"0.5 eV": 63, "0.75 eV": 99, "1 eV": 147, "1.25 eV": 83, "1.5 eV": 54, "2 eV": 25, "3 eV": 6.9, "5 eV": 1.1}, "plasmonic_quality_−ε1/ε2_at_633_nm": 1.4, "colour_CIELAB": {"L*": 94, "a*": 0, "b*": 0, "C*": 0}, "sunlight_absorbed_by_an_opaque_piece_percent": 17, "daylight_through_a_10_nm_film_percent": 12, "width_of_hyperbolic_range_eV": 0.0, "absorption_of_a_small_sphere_in_water_um2_per_um3": {"400 to 700 nm": 5.4, "700 to 1350 nm": 1.3}, "mean_interband_ε2_from_800_to_2500_nm": 94}, "structure": {"cell": {"a": 4.229, "b": 5.908, "c": 12.291}, "sites": [["Ge", "4i", 0, 0, 0.3326], ["As", "2a", 0, 0, 0], ["Te", "2d", 0.5, 0, 0.5], ["Te", "4j", 0.5, 0, 0.1661]], "relaxed_in": "r²SCAN+rVV10", "starting_structure": "a calculated one from the Alexandria database"}, "ground_state": {"method": "r²SCAN+rVV10", "program": "dft", "energy_above_hull_meV_per_atom": 109, "magnetic_order": "none"}, "notes_on_the_results": {"notes": ["The free electrons' plasma energy is 6.30 eV (6.8 along a, 6.2 along b and 5.9 along c). The plasmon is given for light polarised along a, where the crystal conducts best. That polarisation's ε₁ first rises through zero at 0.66 eV, but with an ε₂ of 110 that is too damped to count as a plasmon. The lowest zero that is sharp, or has little loss, is the plasmon at 5.90 eV. By axis, the lowest plasmons are: 5.90 eV (a zero at 0.66 eV is too damped) along a, 5.94 eV (a zero at 0.71 eV is too damped) along b and 5.72 eV (a zero at 0.62 eV is too damped) along c.", "Up to 8 eV, the mean ε₂ of the transitions between bands has local peaks of 146 at 1.0 eV and 7.8 at 7.0 eV. For light polarised along a, the ε₂ of the transitions between bands is already over 1 at 0.3 eV, the lowest energy that is looked at, so no onset is given. A clear window, in which it stays under 1 just above the plasmon, is looked for only where the plasmon lies under 5 eV.", "At 633 nm, depending on the polarisation, it reflects 85% along a, 84% along b and 82% along c, a contrast of 2 points by the unrounded values.", "The absorption of a small sphere of it in water has no strong, clear peak between 0.5 and 5 eV, but rises to 422 μm² per μm³ by 5 eV. The sphere's plasmon needs ε₁ near −3.5 and a small ε₂.", "From 5.73 eV to 5.93 eV, ε₁ is negative for one polarisation and positive for another, and that is the widest of several such stretches. But to count as hyperbolic it has to be larger in size than ε₂ in both, and no such range is 0.05 eV wide. Within that stretch it comes nearest at 5.81 eV, where ε is −0.46 + 1.0i along a, −0.53 + 1.2i along b and 0.47 + 1.1i along c."]}, "run_times": {"this_property": ["r²SCAN+rVV10 single point with independent-particle optics (6 atoms, 432 k-points, 43 empty bands): 20 min on 4 vCPUs (AMD EPYC)."]}}